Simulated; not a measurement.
{"material": "amorphous SiO₂/largely crystalline HfO₂ with an oxide layer of 75% Be and 25% Tb", "family": "dipole layers between amorphous silica and largely crystalline hafnia", "design": {"dopant": "Be", "codopant": "Tb", "share": 25}, "added_cations_1e14_per_cm2": {"Be": 5.44, "Tb": 1.81}, "method": "Learned potentials made this structure. NEP89 quenched the two films, and PET-MAD relaxed them, and then, with every mass set to 25 u, melted the middle of the stack at 5000 K, held it at 3200 K for 4.5 ps, cooled it to 1400 K in 9 ps and then to 100 K, and relaxed it. r²SCAN in our DFT code at 500 eV (PAW, Γ point, dipole correction) then relaxed it for up to 12 steps, towards 0.12 eV/Å. Atoms tagged 0 stayed where the potentials put them, and those tagged 2 moved as one body. The undoped stacks' and crystalline oxides' values were calculated beforehand in our DFT code, with the same PAW files. A threshold shift is the vacuum step of a blank, which is the same stack with a layer of HfO₂, less this stack's. The learned potential is poor for open 4f shells, so it melted Y in place of Tb, and only the DFT relaxation tells the two apart. There Tb is trivalent, with its 4f electrons held in the core, so their levels are left out of the gap.", "check_against_measurements": "This method missed its check: for six elements, differences between mean shifts were 0.32 V off, where 0.25 was allowed and predicting no change gives 0.44. That supports a large change's direction, and not its size. The other quantities are unchecked. No measured shift was compared for Be. No measured shift was compared for Tb.", "limits": "There is no silicon channel, gate metal or fixed charge, and the layer was put at the interface by hand. The potentials have no explicit long-range electrostatics. PET-MAD's energies favour large dipoles more than r²SCAN's do, so it probably exaggerates differences between layers. The slab's free faces can set its gap. The melt's height is fixed by an assumed volume for each oxide, which the added thickness mostly repeats.", "note": "This is one small glass. Its step scatters from glass to glass by 0.6 to 1.2 V, depending on the layer, so only the mean of many is a prediction. A state's shares are as our DFT code divides it among the atoms, and another division would give other shares.", "caution": "Some of these results are doubtful; see the notes after them.", "zero_of_the_shifts": "The blank only adds HfO₂ to HfO₂, which should shift nothing, yet its vacuum step lies 0.26 ± 0.05 V from that of the stack with no layer, for an unknown cause. So the zero of these shifts is unsure by about that much, and those from the blank were mostly more negative than the measured ones. This layer's mean shift is negative from the blank and positive from the stack with no layer, so the calculation doesn't show which way it moves a threshold.", "threshold_shift_of_all_cells_V": {"mean": -0.131, "standard_error": 0.073, "cells": 128, "mean_from_the_stack_with_no_layer": 0.133}, "r2SCAN": {"vacuum_step_hafnia_less_silica_eV": -0.728, "slab_gap_eV": 4.169, "highest_filled_state_shares": {"O": 0.96, "Si": 0.0, "Hf": 0.04, "Be": 0.0, "Tb": 0.0}, "lowest_empty_state_shares": {"O": 0.45, "Si": 0.0, "Hf": 0.51, "Be": 0.02, "Tb": 0.01}, "threshold_shift_V": -0.822, "largest_force_left_eV_per_angstrom": 0.101, "dopants": {"Be": {"effective_coordination_number": 3.01, "oxygen_bond_angstrom": 1.563, "share_of_its_oxygens_on_Si": 0.53, "share_of_its_oxygens_on_Hf": 0.59}, "Tb": {"effective_coordination_number": 4.91, "oxygen_bond_angstrom": 2.262, "share_of_its_oxygens_on_Si": 0.67, "share_of_its_oxygens_on_Hf": 0.44}}, "Si_O_Si_bridges": 42, "oxygens_on_one_Si": 13, "O_O_bonds": 0}, "structure_from_the_learned_potentials": {"cell_angstrom": [10.5, 10.5, 28.0], "elements": "O O Si O O O O O O O Si O O O Si Si O O Si Si O O Si Si O O Si O Si Si O Si Si Si Si Si O Si Si O Si O Si O O O O O Si O O O O O O Si O O O O O O O Si O O Si O O O O O Hf O O Hf O O O O O Hf Hf Hf O Hf O O O O Hf O O O Hf O O Hf Hf O O O O O O O Hf O O O Hf Hf Hf O O O O O O O O Hf O O O Hf Hf Hf O Hf O Hf O O Hf O O O O Hf Hf Hf O O O Be Be Be O Be Be Tb O Tb O O O O O Be O", "tags": "01011101001011010000100101111100011100000000010100001111011111011111100021121221221111222221221111221121121221112112212122112112122221121122122111111111111111111", "positions_angstrom": [[8.918, 8.432, 8.379], [1.829, 0.48, 11.123], [9.775, 1.052, 7.145], [7.785, 10.057, 10.166], [0.167, 9.718, 9.924], [5.528, 0.738, 11.147], [4.837, 8.443, 7.977], [0.845, 5.26, 14.594], [6.283, 1.078, 8.592], [0.777, 1.049, 6.558], [8.576, 7.335, 12.206], [5.702, 6.305, 5.548], [3.48, 9.737, 12.695], [5.086, 6.563, 10.008], [7.134, 6.383, 6.42], [8.452, 1.582, 14.245], [3.78, 4.45, 5.293], [2.109, 9.531, 5.433], [1.842, 8.138, 6.274], [5.511, 2.351, 7.947], [9.664, 6.294, 12.768], [2.535, 3.349, 7.247], [4.111, 5.93, 5.944], [8.008, 3.71, 10.378], [6.579, 3.515, 7.724], [7.056, 1.439, 13.425], [0.653, 0.947, 10.01], [4.362, 5.331, 15.034], [0.712, 6.315, 13.393], [9.097, 9.248, 9.75], [4.159, 5.885, 7.568], [8.142, 3.76, 7.446], [2.794, 3.078, 8.816], [5.711, 5.666, 14.169], [2.323, 4.328, 11.69], [10.138, 2.841, 12.075], [8.94, 2.442, 6.846], [2.239, 0.499, 6.131], [9.228, 8.556, 6.788], [8.087, 7.658, 6.019], [5.133, 6.892, 8.411], [8.111, 5.044, 6.421], [3.501, 2.99, 5.982], [4.367, 2.756, 9.016], [4.866, 2.257, 6.472], [10.094, 1.577, 11.103], [2.849, 6.98, 5.625], [6.538, 4.41, 10.798], [3.508, 9.333, 8.306], [3.264, 0.193, 7.412], [6.653, 6.576, 7.963], [2.259, 8.384, 7.843], [9.037, 0.113, 14.482], [1.785, 5.779, 12.228], [1.148, 3.32, 12.18], [2.748, 9.658, 11.265], [0.204, 7.961, 6.331], [2.56, 4.214, 10.046], [7.475, 2.194, 10.569], [7.516, 6.711, 11.14], [7.806, 8.228, 13.267], [8.063, 2.411, 15.626], [8.663, 4.085, 8.957], [6.737, 0.791, 10.123], [3.631, 9.627, 9.869], [9.135, 3.986, 11.469], [6.1, 5.977, 11.122], [1.69, 1.955, 9.18], [9.549, 2.515, 13.533], [9.102, 10.183, 6.536], [2.8, 1.732, 5.2], [9.939, 0.973, 8.765], [10.38, 8.049, 22.373], [5.208, 0.108, 19.15], [1.879, 2.696, 18.552], [6.879, 2.802, 22.376], [0.19, 4.942, 17.091], [1.632, 4.095, 22.748], [3.379, 1.326, 20.986], [3.426, 8.299, 15.611], [10.378, 9.301, 20.79], [3.379, 2.8, 22.374], [8.411, 1.384, 17.597], [10.32, 9.149, 18.679], [3.486, 0.628, 16.505], [9.15, 6.45, 17.254], [8.63, 1.656, 22.8], [3.379, 6.577, 20.988], [6.88, 6.576, 20.988], [8.628, 9.345, 22.748], [8.63, 5.464, 21.275], [8.608, 10.49, 19.123], [10.38, 6.579, 20.984], [1.628, 1.654, 22.798], [3.5, 10.008, 14.635], [7.69, 4.917, 16.765], [10.124, 10.143, 16.925], [0.061, 3.631, 18.722], [3.38, 8.05, 22.375], [5.129, 1.654, 22.799], [1.355, 10.475, 18.835], [8.741, 5.368, 19.124], [10.379, 1.328, 20.987], [6.793, 0.01, 17.098], [1.501, 10.386, 15.186], [5.13, 6.904, 22.8], [4.428, 6.953, 16.45], [6.878, 9.3, 20.791], [10.378, 4.051, 20.793], [5.553, 7.819, 17.834], [6.76, 9.132, 18.637], [5.11, 1.166, 17.524], [6.881, 8.049, 22.375], [5.687, 9.659, 14.464], [8.447, 8.016, 18.393], [5.125, 4.095, 22.748], [8.626, 4.096, 22.75], [1.535, 5.192, 19.207], [6.88, 1.327, 20.988], [8.668, 2.821, 19.027], [8.632, 6.904, 22.8], [5.129, 0.214, 21.275], [0.495, 7.376, 17.965], [2.96, 5.848, 17.365], [3.379, 4.05, 20.79], [3.34, 4.196, 18.603], [7.097, 4.209, 18.675], [1.628, 0.215, 21.272], [5.212, 4.976, 19.082], [5.129, 5.465, 21.275], [5.129, 9.344, 22.748], [8.628, 0.215, 21.275], [6.879, 4.049, 20.792], [1.616, 2.928, 15.755], [1.417, 1.054, 17.02], [1.627, 9.345, 22.746], [6.624, 2.465, 17.817], [10.236, 2.154, 17.293], [3.38, 9.299, 20.79], [10.38, 2.8, 22.376], [10.293, 9.188, 15.024], [1.628, 5.465, 21.275], [1.628, 6.904, 22.8], [9.242, 7.657, 15.752], [1.891, 8.295, 11.246], [1.424, 6.1, 17.886], [7.485, 3.921, 15.551], [5.901, 0.575, 14.002], [6.088, 7.06, 14.943], [0.521, 8.57, 10.927], [6.597, 8.418, 14.22], [3.511, 3.257, 14.952], [9.455, 8.208, 11.064], [5.502, 2.58, 12.176], [3.638, 3.758, 12.512], [4.604, 1.481, 14.12], [6.654, 4.349, 14.294], [4.22, 3.077, 17.182], [5.441, 5.987, 12.592], [0.801, 4.272, 15.721], [0.822, 7.881, 13.856]]}, "structure_after_r2SCAN": {"cell_angstrom": [10.5, 10.5, 28.0], "elements": "O O Si O O O O O O O Si O O O Si Si O O Si Si O O Si Si O O Si O Si Si O Si Si Si Si Si O Si Si O Si O Si O O O O O Si O O O O O O Si O O O O O O O Si O O Si O O O O O Hf O O Hf O O O O O Hf Hf Hf O Hf O O O O Hf O O O Hf O O Hf Hf O O O O O O O Hf O O O Hf Hf Hf O O O O O O O O Hf O O O Hf Hf Hf O Hf O Hf O O Hf O O O O Hf Hf Hf O O O Be Be Be O Be Be Tb O Tb O O O O O Be O", "tags": "01011101001011010000100101111100011100000000010100001111011111011111100021121221221111222221221111221121121221112112212122112112122221121122122111111111111111111", "positions_angstrom": [[8.918, 8.432, 8.379], [1.846, 0.455, 11.151], [9.775, 1.052, 7.145], [7.833, 10.058, 10.154], [0.243, 9.711, 9.848], [5.585, 0.718, 11.154], [4.837, 8.443, 7.977], [0.958, 5.202, 14.489], [6.283, 1.078, 8.592], [0.777, 1.049, 6.558], [8.697, 7.3, 12.134], [5.702, 6.305, 5.548], [3.579, 9.685, 12.642], [5.128, 6.571, 10.011], [7.134, 6.383, 6.42], [8.59, 1.527, 14.173], [3.78, 4.45, 5.293], [2.109, 9.531, 5.433], [1.842, 8.138, 6.274], [5.511, 2.351, 7.947], [9.822, 6.282, 12.657], [2.535, 3.349, 7.247], [4.111, 5.93, 5.944], [8.041, 3.698, 10.375], [6.579, 3.515, 7.724], [7.215, 1.375, 13.332], [0.691, 0.928, 10.01], [4.562, 5.263, 14.996], [0.856, 6.291, 13.319], [9.152, 9.274, 9.721], [4.159, 5.885, 7.568], [8.142, 3.76, 7.446], [2.794, 3.078, 8.816], [5.889, 5.619, 14.121], [2.413, 4.322, 11.639], [10.208, 2.844, 12.043], [8.94, 2.442, 6.846], [2.239, 0.499, 6.131], [9.228, 8.556, 6.788], [8.087, 7.658, 6.019], [5.133, 6.892, 8.411], [8.111, 5.044, 6.421], [3.501, 2.99, 5.982], [4.367, 2.756, 9.016], [4.866, 2.257, 6.472], [10.128, 1.561, 11.097], [2.849, 6.98, 5.625], [6.578, 4.406, 10.757], [3.508, 9.333, 8.306], [3.264, 0.193, 7.412], [6.653, 6.576, 7.963], [2.259, 8.384, 7.843], [9.211, 0.073, 14.392], [1.939, 5.787, 12.166], [1.206, 3.343, 12.092], [2.792, 9.645, 11.25], [0.204, 7.961, 6.331], [2.579, 4.24, 9.991], [7.511, 2.183, 10.541], [7.62, 6.674, 11.083], [7.952, 8.188, 13.209], [8.182, 2.332, 15.558], [8.663, 4.085, 8.957], [6.771, 0.776, 10.108], [3.66, 9.668, 9.85], [9.157, 3.964, 11.476], [6.18, 5.979, 11.086], [1.717, 1.935, 9.188], [9.682, 2.512, 13.521], [9.102, 10.183, 6.536], [2.8, 1.732, 5.2], [9.939, 0.973, 8.765], [10.606, 7.968, 22.259], [5.433, 0.032, 19.031], [2.078, 2.623, 18.446], [7.106, 2.72, 22.261], [0.388, 4.871, 16.986], [1.859, 4.013, 22.633], [3.606, 1.245, 20.872], [3.628, 8.242, 15.566], [10.604, 9.22, 20.675], [3.606, 2.719, 22.259], [8.616, 1.315, 17.513], [10.536, 9.059, 18.579], [3.677, 0.582, 16.415], [9.354, 6.378, 17.15], [8.856, 1.574, 22.686], [3.606, 6.496, 20.874], [7.107, 6.495, 20.873], [8.855, 9.263, 22.633], [8.856, 5.383, 21.16], [8.829, 10.414, 19.017], [10.607, 6.498, 20.87], [1.855, 1.572, 22.684], [3.658, 9.946, 14.577], [7.882, 4.843, 16.655], [10.329, 10.06, 16.837], [0.262, 3.562, 18.616], [3.606, 7.969, 22.26], [5.356, 1.573, 22.685], [1.57, 10.39, 18.733], [8.96, 5.285, 19.009], [10.606, 1.246, 20.873], [7.019, -0.079, 16.982], [1.677, 10.327, 15.099], [5.357, 6.823, 22.685], [4.622, 6.89, 16.4], [7.105, 9.218, 20.677], [10.605, 3.97, 20.679], [5.785, 7.747, 17.755], [6.998, 9.059, 18.534], [5.344, 1.069, 17.402], [7.108, 7.968, 22.26], [5.848, 9.595, 14.378], [8.675, 7.934, 18.302], [5.352, 4.014, 22.634], [8.853, 4.015, 22.635], [1.739, 5.115, 19.096], [7.106, 1.246, 20.873], [8.877, 2.751, 18.922], [8.858, 6.822, 22.686], [5.356, 0.133, 21.16], [0.713, 7.296, 17.846], [3.156, 5.767, 17.265], [3.606, 3.969, 20.675], [3.551, 4.121, 18.498], [7.302, 4.133, 18.572], [1.855, 0.133, 21.158], [5.425, 4.904, 18.967], [5.356, 5.383, 21.161], [5.355, 9.263, 22.634], [8.855, 0.134, 21.16], [7.106, 3.968, 20.677], [1.776, 2.882, 15.666], [1.613, 0.977, 16.938], [1.854, 9.264, 22.631], [6.81, 2.377, 17.767], [10.431, 2.078, 17.186], [3.606, 9.218, 20.676], [10.606, 2.719, 22.261], [10.452, 9.144, 14.948], [1.855, 5.384, 21.161], [1.855, 6.823, 22.685], [9.409, 7.601, 15.661], [1.953, 8.274, 11.184], [1.628, 6.013, 17.777], [7.657, 3.851, 15.456], [6.051, 0.494, 13.861], [6.28, 7.003, 14.902], [0.592, 8.546, 10.836], [6.762, 8.36, 14.176], [3.677, 3.198, 14.897], [9.533, 8.218, 11.006], [5.619, 2.591, 12.159], [3.717, 3.724, 12.442], [4.77, 1.42, 14.037], [6.828, 4.292, 14.189], [4.43, 3.006, 17.081], [5.556, 5.981, 12.568], [0.958, 4.214, 15.619], [0.992, 7.841, 13.798]]}, "notes_on_the_results": {"known_limit": "Where our DFT code holds a lanthanide's 4f shell in the core, it uses pslibrary's PAW files with an added f projector. That projector was set by agreement with VASP, so a repeat in VASP isn't wholly independent. "}, "run_times": ["melt and quench of 2 cells with the learned potential PET-MAD, 64 runs (161 atoms): 2,638 to 6,477 s each on 4 vCPUs (AMD EPYC, Intel Xeon).", "r²SCAN relaxation in our DFT code, 128 runs (161 atoms): 132 to 972 s each on 16 vCPUs (AMD EPYC, Intel Xeon).", "HSE06 single point in our DFT code, 4 runs (161 atoms): 801 to 875 s each on 16 vCPUs (AMD EPYC, Intel Xeon)."]}